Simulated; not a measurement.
{"formula": "C15H17AuBrN5", "space_group": "P-1", "property": "relaxed structure and formation energy", "method": {"name": "r²SCAN+rVV10", "program": "dft", "known_error": "On molecular and organic crystals with hydrogen in our tests, none with a Hubbard U, it put 14 formation energies 0.1 eV per atom below their measured enthalpies, and made volumes 5% too small, on average. Its competing phases and elements may have used any of our builds. Put on one zero, their energies agreed within 0.13 meV per atom in nine of ten, but about one magnetic run in fifty ended in another state."}, "notes": ["The values with spin–orbit coupling rest on a further run, with no atom moved. All the others leave it out.", "The hull is built from a list of measured and predicted phases of these elements, in the same method. Most of those were relaxed by a learned potential and then loosely by DFT, which in a few left the potential's cell as it was.", "In our tests the cohesive energies of 22 transition metals missed by 0.4 eV per atom on average, and a compound carries its elements' errors in proportion.", "The formation energy leaves out zero-point energy, which matters with so much hydrogen.", "The cohesive energy is relative to free atoms, and not to free molecules.", "An organic compound can lie far above the hull and still keep, since its bonds change only over high barriers.", "The groups are judged by their atoms' distances, and leave out bonds to metals.", "A label such as C1 counts that element's sites, in the structure's order.", "The formation energy is relative to fcc Au, graphite, N₂ molecules, H₂ molecules and solid Br₂.", "Our list of phases has no other structure of this formula, so none was compared.", "In a crystal of molecules, the gap in r²SCAN+rVV10 was typically 35 to 45% narrower than by G₀W₀ in our tests."], "structure": {"cell": {"a": 8.06, "b": 10.839, "c": 11.255, "alpha": 114.53, "beta": 102.64, "gamma": 101.26}, "sites": [["Au", "2i", 0.2544, 0.4882, 0.0346], ["C", "2i", 0.1662, 0.1735, 0.6274], ["C", "2i", 0.1879, 0.4301, 0.7014], ["C", "2i", 0.1736, 0.0929, 0.6926], ["C", "2i", 0.1792, 0.8091, 0.1239], ["C", "2i", 0.2188, 0.3179, 0.8534], ["C", "2i", 0.2076, 0.7911, 0.9024], ["C", "2i", 0.2379, 0.1417, 0.9379], ["C", "2i", 0.2862, 0.6562, 0.2162], ["C", "2i", 0.2915, 0.8099, 0.0336], ["C", "2i", 0.2965, 0.8727, 0.3737], ["C", "2i", 0.312, 0.7982, 0.8212], ["C", "2i", 0.3562, 0.8049, 0.4437], ["C", "2i", 0.3922, 0.5633, 0.3772], ["C", "2i", 0.4353, 0.1644, -0.0032], ["C", "2i", 0.4944, 0.8199, 0.8712], ["N", "2i", 0.1942, 0.3106, 0.7279], ["N", "2i", 0.2034, 0.1825, 0.8299], ["N", "2i", 0.2539, 0.7799, 0.2351], ["N", "2i", 0.3484, 0.6726, 0.3454], ["N", "2i", 0.4665, 0.8326, 0.0837], ["H", "2i", 0.064, 0.4544, 0.7086], ["H", "2i", 0.0476, 0.728, 0.0587], ["H", "2i", 0.0642, 0.7722, 0.8641], ["H", "2i", 0.1462, 0.1489, 0.5209], ["H", "2i", 0.1594, 0.9137, 0.172], ["H", "2i", 0.1575, 0.9809, 0.6545], ["H", "2i", 0.1933, 0.4009, 0.5976], ["H", "2i", 0.1572, 0.0293, 0.8929], ["H", "2i", 0.1917, 0.2049, 0.0204], ["H", "2i", 0.3017, 0.5242, 0.7784], ["H", "2i", 0.2492, 0.7843, 0.7187], ["H", "2i", 0.2819, 0.9775, 0.4083], ["H", "2i", 0.2831, 0.5103, 0.3999], ["H", "2i", 0.409, 0.4828, 0.2867], ["H", "2i", 0.4089, 0.8399, 0.5531], ["H", "2i", 0.419, 0.1769, 0.1898], ["H", "2i", 0.484, 0.3865, 0.534], ["Br", "2i", 0.1777, 0.1888, 0.3168]], "relaxed_in": "r²SCAN+rVV10", "before_relaxation": {"source": "a measured one from the Crystallography Open Database", "space_group": "P-1", "cell": {"a": 8.207, "b": 10.887, "c": 11.233, "alpha": 113.73, "beta": 102.87, "gamma": 100.63}, "sites": [["Au", "2i", 0.2488, 0.4878, 0.032], ["C", "2i", 0.1603, 0.1732, 0.6278], ["C", "2i", 0.1636, 0.4245, 0.6949], ["C", "2i", 0.1758, 0.0965, 0.6984], ["C", "2i", 0.1828, 0.8115, 0.1182], ["C", "2i", 0.2107, 0.3177, 0.8524], ["C", "2i", 0.2137, 0.7909, 0.8961], ["C", "2i", 0.2437, 0.1473, 0.9455], ["C", "2i", 0.2874, 0.656, 0.2122], ["C", "2i", 0.2938, 0.8086, 0.0258], ["C", "2i", 0.3014, 0.8721, 0.3689], ["C", "2i", 0.3145, 0.7948, 0.811], ["C", "2i", 0.3618, 0.8028, 0.4377], ["C", "2i", 0.3961, 0.5628, 0.3745], ["C", "2i", 0.4372, 0.1679, 0.0031], ["C", "2i", 0.4949, 0.8147, 0.8639], ["N", "2i", 0.1831, 0.3071, 0.7265], ["N", "2i", 0.2058, 0.1861, 0.8348], ["N", "2i", 0.2557, 0.7806, 0.2307], ["N", "2i", 0.3514, 0.6722, 0.342], ["N", "2i", 0.4667, 0.8311, 0.0784], ["H", "2i", 0.0553, 0.4421, 0.699], ["H", "2i", 0.0687, 0.7431, 0.0623], ["H", "2i", 0.0897, 0.7776, 0.8652], ["H", "2i", 0.1384, 0.1414, 0.5314], ["H", "2i", 0.1667, 0.9024, 0.1569], ["H", "2i", 0.1672, 0.9983, 0.6608], ["H", "2i", 0.1708, 0.405, 0.6056], ["H", "2i", 0.1792, 0.0508, 0.9123], ["H", "2i", 0.2063, 0.2042, 0.0188], ["H", "2i", 0.2575, 0.508, 0.7591], ["H", "2i", 0.2622, 0.7821, 0.7192], ["H", "2i", 0.291, 0.9656, 0.4079], ["H", "2i", 0.3189, 0.5334, 0.4164], ["H", "2i", 0.388, 0.4821, 0.2929], ["H", "2i", 0.4051, 0.838, 0.5355], ["H", "2i", 0.431, 0.1842, 0.1908], ["H", "2i", 0.4865, 0.403, 0.5626], ["Br", "2i", 0.177, 0.1887, 0.3171]]}}, "values": {"formation_energy_eV_per_atom": -0.032, "energy_above_hull_meV_per_atom": 218, "cohesive_energy_eV_per_atom": 4.77, "band_gap_eV": 3.07, "gap_is_direct": false, "least_direct_gap_eV": 3.13, "density_g_per_cm3": 2.19, "volume_Å3_per_atom": 10.59, "magnetic_order": "none", "formation_energy_with_spin_orbit_eV_per_atom": -0.031, "band_gap_with_spin_orbit_eV": 2.99, "least_direct_gap_with_spin_orbit_eV": 3.05, "covalent_groups_of_non_metals_per_formula_unit": {"C15H17N5": 1}, "dimensions_of_bonding": 0, "is_polar": false, "nearest_neighbours_Å": {"C–H": 1.08, "C–N": 1.33, "Au–C": 2.01, "H–Br": 2.56}, "neighbours": {"Au": "2 C at 2.01 Å (179° apart)", "C1, C3, C10 and C12": "1 H at 1.08 Å, 1 C at 1.36 Å and 1 N at 1.37 to 1.38 Å (C–C–N 106 to 107°)", "C2 and C13": "3 H at 1.09 Å and 1 N at 1.45 Å", "C4 and C7": "2 H at 1.09 to 1.10 Å (107 to 108° apart), 1 N at 1.45 Å and 1 C at 1.50 to 1.51 Å (N–C–C 111 to 115°)", "C5 and C8": "2 N at 1.35 Å (105° apart) and 1 Au at 2.01 Å", "C6, C11 and C15": "1 H at 1.09 Å and 2 C at 1.39 Å (C–C–C 118 to 119°)", "C9 and C14": "1 N at 1.33 Å and 2 C at 1.39 to 1.51 Å", "N1, N2, N3 and N4": "3 C at 1.35 to 1.45 Å", "N5": "2 C at 1.33 Å (118° apart)", "H1, H2, H3, H4, H5, H6, H7, H8, H9, H10, H11, H12, H13, H14, H15, H16 and H17": "1 C at 1.08 to 1.10 Å", "Br": "1 H at 2.56 Å"}, "lowest_mixture_of_other_formulas": [{"formula": "NH3", "space_group": "P2_13", "share_of_atoms": 0.41, "formation_energy_eV_per_atom": -0.365, "structure_is_from": "the Materials Project"}, {"formula": "C", "share_of_atoms": 0.378}, {"formula": "NH4Br", "space_group": "P-43m", "share_of_atoms": 0.154, "formation_energy_eV_per_atom": -0.6, "structure_is_from": "the Materials Project"}, {"formula": "CH4", "space_group": "I-43m", "share_of_atoms": 0.032, "formation_energy_eV_per_atom": -0.258, "structure_is_from": "the Materials Project"}, {"formula": "Au", "share_of_atoms": 0.026}], "energy_above_that_mixture_meV_per_atom": 218}, "measured": ["Measured at 150 K: a = 8.207 Å, b = 10.887 Å, c = 11.233 Å, α = 113.73°, β = 102.87° and γ = 100.63° (source paper unknown; COD 7013920). The relaxed volume is 3.1% smaller. In the measured cell, the relaxed fractional coordinates put every atom but H within 0.19 Å of its measured place, and every H within 0.35 Å. A measured place of H is often rough, above all where it was found with X-rays, which hardly see H and put it too near the atom that it is bonded to."], "notes_on_the_results": {"notes": ["DFT reaches this structure both by itself and after a learned potential has taken the relaxation's first steps. No distortion of lower symmetry was looked for, except any that an order of spins or orbitals brings, so the crystal may be unstable against one.", "The strongest bonds, judged by their lengths, form separate Au₂C₃₀N₁₀H₃₄ groups and single Br atoms, and the shortest contact between those is H–H at 2.32 Å. That joins two of one kind of part, and not parts of different kinds. Between atoms other than H it is C–N at 3.25 Å.", "No moments survive from a start with parallel spins.", "The band gap is indirect, from the zone-boundary point k = (0, 0, 0.5) to Γ. The least direct gap lies at the zone-boundary point k = (0, 0, 0.5). Here k is in the reciprocal axes of the conventional cell."]}, "run_times": {"relaxation_and_ground_state": ["The learned potential PET-MAD, first guess at the structure, which DFT may not use (78 atoms): 54 s on 4 vCPUs (Intel Xeon).", "r²SCAN+rVV10 single point, 3 runs (78 atoms, 12 k-points): from 16 s to 50 s (both of those: spin-polarised) on 16 vCPUs, summing to 85 s.", "r²SCAN+rVV10 relaxation, 3 runs (78 atoms): from 62 s (12 k-points, 13 steps) to 94 s (12 k-points, 14 steps) on 16 vCPUs (Intel Xeon), summing to 3.6 min.", "r²SCAN+rVV10 single point with band energies, 2 runs (78 atoms, 12 k-points): 24 s (bands at 14 k-points) and 2.1 min (bands at 69 k-points) on 16 vCPUs (Intel Xeon).", "r²SCAN+rVV10+SOC single point with band energies (78 atoms, 12 k-points, bands at 11 k-points): 63 s on 16 vCPUs (Intel Xeon).", "Together these used 2.3 vCPU-hours."]}}